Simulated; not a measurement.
{"formula": "NaFeBr4", "space_group": "Pnma", "property": "magnetic ground state among collinear orders", "method": {"name": "r²SCAN+U+rVV10 (U = 2.5 eV on Fe)", "program": "dft", "known_error": "On oxides and halides with a U in our tests, it told rightly whether a magnet has a net moment or is an antiferromagnet in 158 of 184, missed measured ordered moments by 0.3 μB on average, and gave an order to 10 of 11 that really have none. Its competing phases and elements may have used any of our builds. Put on one zero, their energies agreed within 0.13 meV per atom in nine of ten, but about one magnetic run in fifty ended in another state."}, "notes": ["The moments are spins alone, and a site's is that within a sphere whose radius is about 0.4 of its atom's shortest bond.", "A label such as Br1 counts that element's sites, in the structure's order.", "In our tests on five chlorides and bromides, the gap in r²SCAN with a U was up to 1.5 eV too narrow."], "caution": "Some of these results are doubtful; see the notes after them.", "structure": {"cell": {"a": 13.662, "b": 7.413, "c": 7.337}, "sites": [["Na", "4c", 0.1543, 0.25, 0.0486], ["Fe", "4c", 0.3988, 0.25, 0.2993], ["Br", "4c", 0.038, 0.25, 0.385], ["Br", "4c", 0.4496, 0.25, 0.6062], ["Br", "8d", 0.2023, 0.4984, 0.7354]], "relaxed_in": "r²SCAN+U+rVV10 (U = 2.5 eV on Fe)", "starting_structure": "a calculated one from the Materials Project"}, "values": {"magnetic_order": "antiferromagnetic", "kind_of_order_is_decided_in_this_method": true, "net_moment_μB_per_formula_unit": 0.0, "site_moments_μB": {"Fe": [3.88, -3.88], "Br1": [0.15, -0.15], "Br2": [0.13, -0.13], "Br3": [0.12, -0.12]}, "list_of_orders": [{"order": "the ground state's order (spins opposed in half of the Fe–Fe pairs at 5.48 Å, all at 6.87 Å and all at 7.34 Å)", "energy_meV_per_magnetic_atom": -8.8}, {"order": "spins opposed in half of the Fe–Fe pairs at 5.48 Å, half at 6.87 Å and all at 7.34 Å", "energy_meV_per_magnetic_atom": -8.4}, {"order": "spins opposed in half of the Fe–Fe pairs at 5.48 Å, none at 6.87 Å and all at 7.34 Å", "energy_meV_per_magnetic_atom": -8.0}, {"order": "spins opposed in half of the Fe–Fe pairs at 5.48 Å, all at 6.87 Å and none at 7.34 Å", "energy_meV_per_magnetic_atom": -7.9}, {"order": "spins opposed in all of the Fe–Fe pairs at 5.48 Å, all at 6.87 Å and none at 7.34 Å", "energy_meV_per_magnetic_atom": -5.5}, {"order": "parallel spins", "energy_meV_per_magnetic_atom": 0}]}, "ground_state": {"method": "r²SCAN+U+rVV10", "program": "dft", "energy_above_hull_meV_per_atom": 22}, "notes_on_the_results": {"notes": ["By their coarse meshes of k-points, the list's energies can be several meV off.", "Spins are opposed in half of the Fe–Fe pairs at 5.48 Å and in half at 6.38 Å.", "This is the lowest state found from 14 collinear starts. The list's distances and energies, per Fe, are from rougher runs with fewer k-points, on the structure relaxed from parallel spins. With the full k-points, and relaxed only where that promised a gain, this state lies 8.8 meV per Fe below parallel spins. Relaxing this order promised next to no gain, so its structure is the one to which the parallel start relaxed. The list leaves out further states, from −7.4 up."]}}